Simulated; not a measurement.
{"material": "amorphous In₄₉Ga₂₂Zn₂₂Sn₇ oxide", "family": "amorphous oxide semiconductors", "design": {"base": "In", "second": "Sn", "second_percent": 7, "third": "Zn", "third_percent": 22, "fourth": "Ga", "fourth_percent": 22}, "nominal_atomic_percent": {"Ga": 9.07, "In": 20.21, "O": 58.76, "Sn": 2.89, "Zn": 9.07}, "method": "One cell of this glass, which learned potentials quenched from the melt and DFT then relaxed. One cell's values scatter about the glass's. Springs kept the hot anions from pairing. So fast a quench leaves more disorder than a real glass has, and the composition may really crystallise or unmix. VASP then calculated the cells in r²SCAN+rVV10 at one k-point, without spin. A cell counts as relaxed if no force is over 0.15 eV/Å. A learned potential proposes how the ions follow a strain or a field, and directions in which it slides are pinned. That can leave one cell's modulus a fifth too high. The moduli are Voigt's averages, an upper bound. Neighbours are counted within 1.32 times the cation's usual distance to its three nearest anions, and their means are over the cations. The mean bond length averages each kind of bond's median. The formation energy is from the elements' crystals and molecules, whose runs had their own cutoff and k-meshes, with no correction. The electrons' responses are plain r²SCAN's. ε∞ is from our DFT code, by perturbation theory on a 3×3×3 mesh, with the cells as VASP had relaxed them. The ions' part of κ is VASP's, with Born charges from a finite field at one k-point. The spectrum is VASP's, of independent electrons on a 3×3×3 mesh, with the empty bands raised by HSE06's shift. Tauc's line is fitted where α is 30,000 to 200,000 per cm, and no gap is given where it ends well below the cells' lowest transitions. The index is at 633 nm, from our DFT code's ε∞, with that spectrum's dispersion.", "check_against_measurements": {"summary": "Against measurements on dense films and bulk glasses of oxides and oxynitrides, this method's mean error, and its root-mean-square error in a change, were: density 1% low and 5% (45 cases); Young's modulus 18% low and 21% (29 cases); index 1% high and 3% (34 cases); dielectric constant κ 3% low and 37% (76 cases); Tauc gap 13% low and 23% (31 cases, and 1 with no value). Over amorphous materials of all sorts, they were 1% high and 2% for 50 bond lengths, and 1% high and 13% for 53 coordination numbers. No formation energy or thermal conductivity was compared. Those cases had ε∞ from VASP's finite field at one k-point, so the index and κ with our DFT code's ε∞ haven't been compared with measurements.", "properties": {"density": {"bar": "met", "least_change_taken_as_resolved": "12%"}, "Young's modulus": {"bar": "missed, with an error in a change of 21% (23% among films), against a bar of 11% and 64% for predicting no change", "least_change_taken_as_resolved": "26%"}, "refractive index": {"bar": "missed, with an error in a change of 4.1% among films, against a bar of 3.5% and 19% for predicting no change", "least_change_taken_as_resolved": "7%"}, "dielectric constant κ": {"bar": "missed, with an error in a change of 37% (45% among films), against a bar of 15% and 90% for predicting no change", "least_change_taken_as_resolved": "57%"}, "mean bond length": {"bar": "missed, with an error in a change of 2.7% among films, against a bar of 2% and 22% for predicting no change", "least_change_taken_as_resolved": "4%"}, "mean coordination number": {"bar": "missed, with an error in a change of 13% (15% among films), against a bar of 10% and 69% for predicting no change", "least_change_taken_as_resolved": "17%"}}}, "atoms_in_the_cell": {"Ga": 9, "In": 19, "O": 57, "Sn": 3, "Zn": 9}, "density_g_per_cm3": 6.224, "youngs_modulus_gpa": 113.544, "mean_coordination": 4.975, "mean_bond_length_angstrom": 2.064, "formation_energy_ev_per_atom": -1.809, "static_dielectric_constant": 13.258, "refractive_index": 2.102, "bulk_modulus_gpa": 110.403, "shear_modulus_gpa": 42.731, "electronic_dielectric_constant": 4.18, "hse06_gap_between_levels_at_gamma_ev": 2.181, "failures": [], "structure_from_the_learned_potential": {"cubic_cell_side_angstrom": 10.792, "positions_angstrom": {"Ga": [[8.387, 0.938, 7.767], [9.252, 5.34, 6.813], [5.685, 3.207, 0.956], [2.161, 1.217, 6.451], [1.233, 5.178, 2.983], [7.795, 8.407, 0.566], [4.788, 1.39, 5.5], [5.521, 5.266, 3.534], [3.558, 5.845, 5.746]], "In": [[1.778, 10.293, 2.857], [0.537, 2.716, 8.959], [1.372, 5.802, 8.473], [1.497, 8.003, 0.228], [6.604, 5.65, 9.534], [6.577, 3.487, 6.635], [5.228, 0.281, 8.394], [0.028, 2.544, 1.389], [7.24, 10.717, 4.692], [10.478, 10.646, 10.381], [9.977, 1.929, 4.404], [0.705, 7.499, 5.07], [7.414, 8.288, 7.42], [9.093, 4.898, 3.864], [3.249, 4.875, 0.616], [5.111, 10.644, 1.499], [10.526, 10.319, 6.463], [9.594, 5.603, 0.445], [3.815, 3.561, 8.446]], "O": [[10.131, 0.858, 8.457], [9.427, 8.786, 7.234], [1.857, 3.709, 1.97], [3.414, 8.766, 0.893], [6.196, 1.662, 1.781], [4.94, 2.082, 7.289], [7.275, 5.703, 3.368], [1.1, 7.413, 7.109], [2.148, 6.392, 1.63], [5.544, 4.655, 8.037], [1.145, 1.487, 10.668], [3.998, 9.458, 8.779], [0.739, 1.319, 3.046], [7.74, 2.541, 8.272], [10.349, 5.78, 2.359], [0.094, 6.697, 9.997], [7.892, 6.618, 0.136], [3.241, 0.802, 1.999], [4.966, 4.78, 5.212], [4.198, 3.166, 10.604], [3.11, 1.834, 4.958], [9.014, 9.158, 10.231], [10.73, 4.424, 7.598], [2.353, 2.004, 8.086], [0.473, 1.822, 6.052], [2.854, 8.868, 3.874], [5.031, 7.175, 3.59], [8.828, 0.68, 5.945], [4.855, 6.158, 0.026], [6.065, 9.029, 0.496], [6.054, 7.6, 8.792], [6.77, 8.629, 5.371], [8.22, 8.492, 2.361], [0.438, 9.472, 1.44], [9.178, 1.315, 0.464], [2.627, 4.754, 6.921], [1.816, 10.191, 6.63], [4.745, 4.262, 2.225], [10.09, 3.73, 10.494], [9.151, 3.031, 2.76], [9.772, 6.355, 5.314], [3.778, 7.631, 6.32], [4.638, 10.459, 6.175], [6.444, 1.903, 5.035], [8.402, 4.042, 5.771], [0.109, 9.383, 4.438], [5.527, 10.131, 3.546], [8.785, 0.343, 3.359], [2.149, 6.096, 4.397], [2.088, 4.272, 9.64], [8.26, 6.278, 8.001], [0.341, 3.99, 4.292], [7.088, 3.969, 0.059], [7.115, 10.411, 7.928], [0.983, 9.264, 9.315], [4.739, 0.642, 10.345], [2.795, 7.222, 9.313]], "Sn": [[4.641, 8.05, 10.156], [4.636, 8.858, 4.912], [2.446, 8.701, 7.87]], "Zn": [[8.337, 2.721, 10.11], [1.071, 3.89, 6.019], [9.739, 9.487, 2.825], [3.067, 1.425, 0.015], [3.49, 7.554, 2.476], [8.032, 1.536, 2.022], [9.998, 8.075, 8.907], [7.128, 7.61, 3.618], [2.588, 2.305, 3.123]]}}, "structure_relaxed_by_dft": {"cubic_cell_side_angstrom": 10.757, "positions_angstrom": {"Ga": [[8.341, 0.982, 7.71], [9.229, 5.31, 6.804], [5.645, 3.178, 0.972], [2.209, 1.184, 6.418], [1.232, 5.166, 2.975], [7.767, 8.377, 0.572], [4.8, 1.394, 5.429], [5.491, 5.246, 3.518], [3.558, 5.821, 5.737]], "In": [[1.773, 10.268, 2.856], [0.542, 2.685, 8.923], [1.369, 5.767, 8.448], [1.481, 7.975, 0.232], [6.59, 5.63, 9.527], [6.516, 3.534, 6.579], [5.2, 0.305, 8.356], [0.031, 2.521, 1.374], [7.24, 10.681, 4.642], [10.425, 10.594, 10.329], [9.962, 1.926, 4.381], [0.711, 7.489, 5.049], [7.391, 8.284, 7.419], [9.062, 4.887, 3.853], [3.222, 4.86, 0.606], [5.077, 10.595, 1.496], [10.496, 10.308, 6.449], [9.566, 5.568, 0.451], [3.809, 3.536, 8.422]], "O": [[10.084, 0.86, 8.419], [9.396, 8.758, 7.18], [1.835, 3.704, 1.933], [3.392, 8.764, 0.9], [6.151, 1.638, 1.811], [4.935, 2.102, 7.229], [7.247, 5.676, 3.333], [1.095, 7.37, 7.088], [2.133, 6.385, 1.626], [5.512, 4.668, 8.034], [1.13, 1.452, 10.624], [3.996, 9.428, 8.747], [0.752, 1.329, 3.035], [7.684, 2.573, 8.234], [10.314, 5.8, 2.367], [0.098, 6.659, 9.97], [7.855, 6.577, 0.181], [3.23, 0.8, 1.987], [4.992, 4.749, 5.228], [4.177, 3.148, 10.563], [3.112, 1.882, 4.922], [8.975, 9.101, 10.166], [10.705, 4.386, 7.571], [2.372, 1.962, 8.071], [0.504, 1.795, 6.032], [2.835, 8.836, 3.879], [4.998, 7.141, 3.609], [8.802, 0.699, 5.908], [4.841, 6.142, 0.075], [6.037, 8.996, 0.51], [6.045, 7.575, 8.786], [6.733, 8.609, 5.369], [8.168, 8.495, 2.374], [0.435, 9.446, 1.428], [9.136, 1.289, 0.455], [2.631, 4.716, 6.906], [1.817, 10.131, 6.596], [4.667, 4.203, 2.256], [10.055, 3.702, 10.454], [9.129, 3.038, 2.732], [9.754, 6.332, 5.302], [3.77, 7.607, 6.325], [4.561, 10.452, 6.158], [6.458, 1.911, 4.974], [8.368, 4.031, 5.747], [0.123, 9.375, 4.417], [5.492, 10.11, 3.55], [8.776, 0.359, 3.329], [2.166, 6.072, 4.386], [2.066, 4.236, 9.617], [8.259, 6.267, 8.004], [0.347, 3.971, 4.279], [7.06, 3.941, 0.084], [7.086, 10.396, 7.892], [0.983, 9.229, 9.276], [4.738, 0.644, 10.31], [2.794, 7.182, 9.295]], "Sn": [[4.619, 8.025, 10.134], [4.613, 8.839, 4.917], [2.445, 8.661, 7.845]], "Zn": [[8.295, 2.694, 10.073], [1.101, 3.844, 5.993], [9.716, 9.461, 2.805], [3.046, 1.404, 10.751], [3.479, 7.53, 2.471], [7.993, 1.555, 2.013], [9.963, 8.002, 8.839], [7.092, 7.581, 3.618], [2.619, 2.33, 3.085]]}}, "run_times": ["r²SCAN response to a field in our DFT code, 4 runs (97 to 102 atoms): 27 to 33 s each on one H100."]}